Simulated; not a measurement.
{"formula": "CuAl2(P2O7)2", "space_group": "P2_1/c", "property": "band gap", "method": {"name": "HSE06, without phonons or spin–orbit coupling", "program": "dft", "known_error": "In our tests on nine magnetic oxides of copper, HSE06's gap was always wider than the measured one, by 1.4 eV on average."}, "notes": ["Excitations within a partly filled d shell can absorb light far below this gap.", "Coordinates of k are in the reciprocal axes of the conventional cell.", "The remaining notes are on the crystal's structure and ground state.", "r²SCAN can choose the wrong magnetic order, or give one to a crystal that really has none."], "caution": "The crystal's structure or ground state is in some doubt; see the notes after the results.", "structure": {"cell": {"a": 6.463, "b": 5.049, "c": 16.334, "beta": 110.79}, "sites": [["Cu", "2a", 0, 0, 0], ["Al", "4e", 0.2106, 0.2459, 0.8824], ["P", "4e", 0.1144, 0.2477, 0.671], ["P", "4e", 0.4584, 0.2258, 0.5943], ["O", "4e", 0.0212, 0.5252, 0.8826], ["O", "4e", 0.0358, 0.5152, 0.6218], ["O", "4e", 0.1288, 0.2315, 0.2634], ["O", "4e", 0.2582, 0.2093, 0.0097], ["O", "4e", 0.3615, 0.2228, 0.6719], ["O", "4e", 0.3694, 0.5629, 0.3849], ["O", "4e", 0.46, 0.0501, 0.41]], "relaxed_in": "r²SCAN", "starting_structure": "a guess, made by putting other elements into another crystal's structure, and relaxing or resizing it with learned potentials"}, "values": {"band_gap_eV": 4.23, "gap_type": "indirect", "valence_top_at": "Γ", "conduction_bottom_at": "zone-boundary point k = (0.5, 0, −0.5)", "least_direct_gap_eV": 4.27, "least_direct_gap_at": "Γ", "sizes_of_the_largest_moments_within_atomic_spheres_μB": {"Cu": 0.76}}, "ground_state": {"method": "r²SCAN", "program": "dft", "energy_above_hull_meV_per_atom": 0, "band_gap_eV": 1.96, "magnetic_order": "antiferromagnetic", "kind_of_order_is_decided_in_this_method": false}, "notes_on_the_results": {"notes": ["The remaining notes are on the crystal's structure and ground state.", "The magnetic order is undecided, since the lowest states are too close to rank with confidence.", "The gap depends on the order: in r²SCAN and on the same k-points, another state, with a net moment of 1.0 μB per formula unit, has a gap that is 0.11 eV narrower."]}, "run_times": {"this_property": ["HSE06 single point with band energies (42 atoms, 18 k-points, bands at 8 k-points, spin-polarised): 89 s on 16 vCPUs (AMD EPYC)."]}}